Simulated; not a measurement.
{"formula": "Cr3GeN", "space_group": "Cmcm", "property": "magnetocrystalline anisotropy and orbital moments", "method": {"name": "r²SCAN with spin–orbit coupling, in the projected form, by second variation, summed by tetrahedra, without the spins' canting", "program": "dft", "known_error": "On 20 ferromagnetic metals in our tests, given their measured structures and orders, it had the measured easy direction for 16 and the anisotropy constant within a factor of two for 10, but another order can reverse its sign. r²SCAN has no unique form for spins that can tilt. On 60 random magnets with small cells, in the DFT code but with smearing, older PAW data and coarser k-meshes, the spin–orbit part in its multicollinear form, which we trust less, differed from the projected form's by a median of 21%, and had the other sign for 6."}, "notes": ["The anisotropy is for 0 K, and includes the dipolar energy. We haven't tested the orbital moments against measurements.", "The remaining notes are on the crystal's structure and ground state.", "r²SCAN can give a metal moments that are too large, or that the real one lacks, and can choose the wrong order.", "r²SCAN puts the magnetic metals Cr, Fe and Co too low in energy beside many of their compounds, so this crystal's energy above the hull may be too high."], "structure": {"cell": {"a": 2.964, "b": 10.514, "c": 7.896}, "sites": [["Cr", "4c", 0, 0.0331, 0.25], ["Cr", "8f", 0, 0.3712, 0.0456], ["Ge", "4c", 0, 0.7398, 0.25], ["N", "4a", 0, 0, 0]], "relaxed_in": "r²SCAN", "starting_structure": "a calculated one from the Open Quantum Materials Database"}, "values": {"anisotropy_constant_MJ_per_m3": 0.024, "anisotropy_energy_meV_per_magnetic_atom": 0.0031, "easy_axis": "a", "hard_axis": "c", "direction_is_clear_of_the_k_point_error": true, "orbital_moments_μB": {"spins along a": {"Cr1": -0.015, "Cr2": -0.01}, "spins along b": {"Cr1": -0.018, "Cr2": -0.012}}}, "ground_state": {"method": "r²SCAN", "program": "dft", "energy_above_hull_meV_per_atom": 17, "magnetic_order": "antiferromagnetic"}, "notes_on_the_results": {"notes": ["In the calculated order, spins are opposed in all of the Cr1–Cr2 pairs at 2.77 Å and in none of the Cr2–Cr2 pairs at 2.80 Å. An element's sites are numbered as they come in the structure. The real crystal's pattern can be another.", "Spin–orbit coupling is added to the collinear state by second variation. In r²SCAN the spin moments within atomic spheres are Cr1 ±2.28, Cr2 ±2.48, Ge ±0.09, N ±0.06 μB.", "The easiest direction is a. Spins along b cost 0.0031 meV per magnetic atom more, and along c, the hardest, 0.0523. The barrier between the first two is K = 0.024 MJ/m³, to within about 0.010 from the k-points and how they are summed.", "In meV per magnetic atom, the energy along b less that along a is made of −0.0349 from spin–orbit coupling in second variation with smearing, +0.0019 from removing the smearing and +0.0361 from the dipolar fields between the atoms (without a sample's shape). Half the change in each element's spin–orbit energy is Cr −0.0333, Ge −0.0017, N +0.0000. That splits what two elements cause together equally between them, and would add up to the first part if second order were exact.", "Orbital moments are means over a site's atoms, projected on orthogonalised (Löwdin) atomic orbitals, in second variation, and positive where parallel to the atom's spin.", "The dipolar part is summed over the spin density of the run without spin–orbit coupling. It leaves out each atom's field on itself, taking an atom to be all the points that lie nearest to it. With touching spheres as the atoms, it would be +0.0339 meV per magnetic atom, in place of +0.0361.", "In its projected form, r²SCAN sees the spin density only along the direction that is being tested, so a tilt of the spins away from that direction has no exchange field. Symmetry lets the spins cant when they lie along some of these directions. The projected form leaves out the energy of that canting, which can exceed the whole anisotropy, and reverse its sign.", "The finest k-mesh has 1,600 points. The directions' energies are summed on it by tetrahedra, which have no smearing but converge more slowly with the k-mesh. The density, the spin and orbital moments and the elements' shares have a Gaussian smearing of 0.1 eV. The PAW data and the cutoff, of 561 eV, are the defaults of the DFT code."]}, "run_times": {"this_property": ["r²SCAN single point (20 atoms, 200 k-points, spin-polarised): 57 s on 8 vCPUs (Intel Xeon).", "NumPy and SciPy, dipolar sum over the spin density: 10 s on 8 vCPUs (Intel Xeon).", "r²SCAN single point with force-theorem magnetic anisotropy, continued from the converged state (20 atoms, 200 k-points, 1,600-point k-mesh for the non-self-consistent bands, spin-polarised): 14 min on 8 vCPUs (Intel Xeon).", "Together these used 2.1 vCPU-hours."]}}